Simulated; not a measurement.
{"formula": "RbLiMnCl4", "space_group": "P2_1/m", "property": "effective masses", "method": {"name": "r²SCAN+U+rVV10 without spin–orbit coupling or phonons, as the bare bands' conductivity masses, averaged over each edge's carriers at 300 K", "program": "The DFT code and BoltzTraP2 26.3.1"}, "notes": ["A carrier's mass is the harmonic mean over directions.", "The distance to the next band is the least at one k-point, among the states within 0.1 eV of the edge.", "The moments are held in their order, which a real crystal may have lost at 300 K. Another order, even of nearly the same energy, can halve or double a heavy mass.", "Values are capped at 50 mₑ. A heavier mass is only rough, and the interpolation's noise can make it far too light.", "These masses can depend strongly on the U, and with the same U two codes differed by a quarter in one of our tests. Real carriers in such a crystal may hop as small polarons, which are left out.", "Coordinates of k are in the reciprocal axes of the conventional cell.", "The remaining notes are on the crystal's structure and ground state.", "In our tests on five chlorides and bromides, the gap in r²SCAN with a U was up to 1.5 eV too narrow.", "r²SCAN+U+rVV10 can choose the wrong magnetic order, or give one to a crystal that really has none."], "caution": "Some of these results are doubtful; see the notes after them.", "structure": {"cell": {"a": 6.242, "b": 6.744, "c": 8.171, "beta": 98.8}, "sites": [["Rb", "2e", 0.2093, 0.25, 0.0623], ["Li", "2e", 0.3569, 0.25, 0.6728], ["Mn", "2e", 0.8336, 0.25, 0.5575], ["Cl", "2e", 0.4627, 0.25, 0.4225], ["Cl", "2e", 0.6767, 0.25, 0.8508], ["Cl", "4f", 0.0981, -0.0009, 0.6975]], "relaxed_in": "r²SCAN+U+rVV10 (U = 1.7 eV on Mn)", "starting_structure": "a calculated one from the Alexandria database"}, "values": {"electron_mass_mₑ": 5.9, "electron_masses_by_direction_mₑ": {"along b": 2.8, "along a": 7.3, "normal to the ab plane": "over 50"}, "electron_density_of_states_mass_mₑ": 7.2, "effective_density_of_conduction_states_at_300_K_per_cm3": 4.8e+20, "conduction_bottom_at": "near k = (0.47, 0, −0.24)", "distance_to_the_next_conduction_band_of_its_spin_eV": 0.03, "hole_mass_mₑ": 14, "hole_masses_by_direction_mₑ": {"along b": 8.9, "along c": 13, "normal to the bc plane": 45}, "hole_density_of_states_mass_mₑ": 13, "effective_density_of_valence_states_at_300_K_per_cm3": 1.2e+21, "valence_top_at": "Γ", "distance_to_the_next_valence_band_of_its_spin_eV": 0.11}, "ground_state": {"method": "r²SCAN+U+rVV10", "program": "dft", "energy_above_hull_meV_per_atom": 82, "magnetic_order": "antiferromagnetic"}, "notes_on_the_results": {"notes": ["Electrons, whose edge lies at a point near k = (0.47, 0, −0.24): 2.77 mₑ along b, 7.35 along a and 130 normal to the ab plane, with a harmonic mean of 5.95. Their density-of-states mass, with all bands and valleys, is 7.20 mₑ. At the edge's own wavevector, the next band of its spin lies 0.15 eV higher. Among the states within 0.1 eV of the edge, that vertical distance falls to about 0.03 eV.", "HSE06 puts the valence top at zone-boundary point k = (0.5, 0.5, −0.5), so the holes' masses may differ from these.", "The remaining notes are on the crystal's structure and ground state.", "The crystal's relaxation moved far from the starting structure."], "on_the_method": {"known_error": "We have no test on magnets or on bands as narrow as its electrons' and holes', whose masses depend strongly on the functional and the U, and whose real carriers often hop as small polarons."}}, "run_times": {"this_property": ["r²SCAN+U+rVV10 single point with band energies, 6 runs (14 atoms, 120 k-points, spin-polarised): from 29 s (bands at 1 k-point) to 1.9 min (bands at 320 k-points) on 16 vCPUs (Intel Xeon), summing to 6.2 min.", "BoltzTraP2, band interpolation and Boltzmann transport (14 atoms, 14 bands, 342 irreducible k-points): 6 s on 4 vCPUs (Intel Xeon).", "Together these used 1.7 vCPU-hours."]}}